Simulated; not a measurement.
{"formula": "Zr3Bi2Te", "space_group": "Cmcm", "property": "optical response and colour of a metal", "method": {"name": "r²SCAN", "program": "dft", "known_error": "In our tests on 21 metals, its reflectance near 633 nm missed the measured one by 4 percentage points in the median, but by 19 to 28 in copper, TiN and AuAl₂, and in an earlier test by 38 in VN."}, "notes": ["The spectrum is that of independent particles, without local fields or spin–orbit coupling. The free electrons' damping isn't calculated, but taken as 0.1 eV. The transitions between bands are smeared by 0.1 eV, and their lifetimes, which would smooth peaks and dips, are left out.", "A reflectance is a flat surface's at normal incidence, and the colour is that of its mirror reflection in daylight. They and ε are means over polarisations. The film is free-standing and has that mean ε, and the sunlight is AM1.5G. The sphere is far smaller than the wavelength, and a value for a range is a mean over photon energy.", "The lowest plasmon is taken as the first energy at which ε₁ rises through zero with an ε₂ under 2, or under 5 if that zero is sharp. The strongest peak of energy loss can lie far higher. Over 8 eV ε₁ often grazes zero, so the plasmon can be many eV wide, and another zero could have counted. Its energy hasn't been tested against measurement."], "values": {"unscreened_plasma_energy_of_free_electrons_eV": 1.91, "least_unscreened_plasma_energy_over_polarisations_eV": 1.46, "polarisation_of_plasmon_and_onset": "along c", "lowest_plasmon_eV": 17.05, "interband_onset_eV": null, "reflectance_percent": {"450 nm": 46, "550 nm": 50, "633 nm": 51, "650 nm": 52}, "permittivity_at_633_nm": {"ε1": 6.1, "ε2": 22}, "interband_ε2": {"0.5 eV": 23, "0.75 eV": 32, "1 eV": 31, "1.25 eV": 28, "1.5 eV": 26, "2 eV": 22, "3 eV": 15, "5 eV": 13}, "colour_CIELAB": {"L*": 76, "a*": 0, "b*": 4, "C*": 4}, "sunlight_absorbed_by_an_opaque_piece_percent": 48, "daylight_through_a_10_nm_film_percent": 23, "width_of_hyperbolic_range_eV": 0.0, "absorption_of_a_small_sphere_in_water_um2_per_um3": {"400 to 700 nm": 13, "700 to 1350 nm": 4.0}, "mean_interband_ε2_from_800_to_2500_nm": 29}, "structure": {"cell": {"a": 3.873, "b": 10.672, "c": 14.38}, "sites": [["Zr", "4c", 0, 0.1143, 0.25], ["Zr", "8f", 0, 0.4286, 0.1093], ["Bi", "8f", 0, 0.1397, 0.0494], ["Te", "4c", 0, 0.8289, 0.25]], "relaxed_in": "r²SCAN", "starting_structure": "a calculated one, made by putting other elements into a structure from the Materials Project or the Crystallography Open Database and relaxing it with the learned potential PET-OMat"}, "ground_state": {"method": "r²SCAN", "program": "dft", "energy_above_hull_meV_per_atom": 2, "magnetic_order": "none"}, "notes_on_the_results": {"notes": ["The free electrons' plasma energy is 1.91 eV (1.5 along a, 1.7 along b and 2.4 along c). The plasmon is given for light polarised along c, where the crystal conducts best. That polarisation's ε₁ first rises through zero at 0.32 eV, but with an ε₂ of 43 that is too damped to count as a plasmon. The lowest zero that is sharp, or has little loss, is the plasmon at 17.05 eV.", "Up to 8 eV, the mean ε₂ of the transitions between bands has a local peak of 31 at 0.8 eV. For light polarised along c, the ε₂ of the transitions between bands is already over 1 at 0.3 eV, the lowest energy that is looked at, so no onset is given. A clear window, in which it stays under 1 just above the plasmon, is looked for only where the plasmon lies under 5 eV.", "At 633 nm, depending on the polarisation, it reflects 49% along a, 55% along b and 51% along c, a contrast of 6 points.", "The absorption of a small sphere of it in water has no strong, clear peak between 0.5 and 5 eV, but rises to 41 μm² per μm³ by 5 eV. The sphere's plasmon needs ε₁ near −3.5 and a small ε₂.", "From 4.47 eV to 4.69 eV, ε₁ is negative for one polarisation and positive for another. But to count as hyperbolic it has to be larger in size than ε₂ in both, and no such range is 0.05 eV wide. Within that stretch it comes nearest at 4.57 eV, where ε is 0.36 + 12i along a, −0.89 + 14i along b and 0.88 + 15i along c."]}, "run_times": {"this_property": ["r²SCAN single point with independent-particle optics (12 atoms, 192 k-points, 196 bands, k·p interpolation between the k-points): 3.7 min on 4 vCPUs (AMD EPYC)."]}}